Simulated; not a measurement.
{"formula": "KTl2Zn2F7", "space_group": "I4/mmm", "property": "band gap", "method": {"name": "HSE06, without phonons or spin–orbit coupling, but for the values that name the coupling", "program": "dft", "known_error": "In our tests on ten halides of Tl or Pb, HSE06 without spin–orbit coupling missed the measured gap by 0.3 eV on average, either way."}, "notes": ["HSE06's band edges were sought on its k-mesh, at points where the ground state's bands lie at or near their edges, and where its own levels pointed to a narrower gap. So a place that symmetry doesn't fix is usually taken from those bands, and is only rough.", "The change that spin–orbit coupling makes to the gap is from HSE06 made self-consistent with it.", "In our tests on five halides of Tl or Pb, HSE06's gap with the coupling was 0.4 to 1.0 eV narrower than the measured one.", "Coordinates of k are in the reciprocal axes of the conventional cell."], "structure": {"cell": {"a": 4.077, "c": 22.045}, "sites": [["K", "2a", 0, 0, 0], ["Tl", "4e", 0, 0, 0.1849], ["Zn", "4e", 0, 0, 0.4082], ["F", "2b", 0, 0, 0.5], ["F", "4e", 0, 0, 0.3178], ["F", "8g", 0, 0.5, 0.0901]], "relaxed_in": "r²SCAN", "starting_structure": "a calculated one, made by putting other elements into a structure from the Materials Project or the Crystallography Open Database and relaxing it with the learned potential PET-OMat"}, "values": {"band_gap_eV": 5.1, "gap_type": "direct", "valence_top_at": "near k = (0.46, 0, 0.98)", "conduction_bottom_at": "near k = (0.46, 0, 0.98)", "least_direct_gap_eV": 5.1, "band_gap_with_spin_orbit_eV": 4.89, "least_direct_gap_with_spin_orbit_eV": 4.89}, "ground_state": {"method": "r²SCAN", "program": "dft", "energy_above_hull_meV_per_atom": 0, "band_gap_eV": 4.33, "band_gap_with_spin_orbit_eV": 4.1, "magnetic_order": "none"}, "run_times": {"this_property": ["HSE06 single point with band energies, 2 runs (12 atoms, 25 k-points): 10 s (bands at 2 k-points) and 13 s (bands at 6 k-points) on 16 vCPUs (Intel Xeon).", "HSE06+SOC single point with band energies (12 atoms, 25 k-points, bands at 2 k-points): 84 s on 16 vCPUs (Intel Xeon).", "Together these used 29 vCPU-minutes."]}}